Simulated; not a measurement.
{"formula": "SrPdPtGa2", "space_group": "P4/nmm", "property": "relaxed structure and formation energy", "method": {"name": "r²SCAN", "program": "our DFT code", "known_error": "On alloys and other crystals with few anions or none in our tests, it missed measured formation enthalpies by 0.05 eV per atom and volumes by 1.5% on average. Its competing phases and elements may have used any of our builds. Put on one zero, their energies agreed within 0.13 meV per atom in nine of ten, but about one magnetic run in fifty ended in another state."}, "notes": ["A learned potential took the relaxation's first steps, and DFT finished it. No distortion of lower symmetry was looked for, except any that an order of spins or orbitals brings, so the crystal may be unstable against one.", "The values with spin–orbit coupling rest on a further run, with no atom moved. All the others leave it out. In our tests on six compounds, our DFT code and VASP differed by 0.01 eV per atom on average in the coupling's effect on the formation energy.", "The hull is built from a list of measured and predicted phases of these elements, in the same method. Most of those were relaxed by a learned potential and then loosely by DFT, which in a few left the potential's cell as it was.", "In our tests the cohesive energies of 22 transition metals missed by 0.4 eV per atom on average, and a compound carries its elements' errors in proportion.", "The states at the Fermi level are averaged over about 0.1 eV.", "A label such as Ga1 counts that element's sites, in the structure's order.", "The formation energy is relative to fcc Sr (ferromagnetic in r²SCAN, unlike the real metal; the moments lower that metal by about 8 meV per Sr atom), fcc Pd (ferromagnetic in r²SCAN, unlike the real metal; the moments lower that metal by about 10 meV per Pd atom), fcc Pt and α-Ga.", "Our list of phases has no other structure of this formula, so none was compared."], "values": {"formation_energy_eV_per_atom": -0.874, "energy_above_hull_meV_per_atom": 0, "cohesive_energy_eV_per_atom": 4.33, "band_gap_eV": 0.0, "states_at_fermi_level_per_eV_per_atom": 0.46, "unenhanced_sommerfeld_coefficient_mJ_per_K2_per_mol_of_atoms": 1.09, "density_g_per_cm3": 8.86, "volume_Å3_per_atom": 19.82, "magnetic_order": "none", "formation_energy_with_spin_orbit_eV_per_atom": -0.862, "band_gap_with_spin_orbit_eV": 0.0, "states_at_fermi_level_with_spin_orbit_per_eV_per_atom": 0.45, "dimensions_of_bonding": 3, "is_polar": false, "nearest_neighbours_Å": {"Pt–Ga": 2.52, "Pd–Ga": 2.53, "Sr–Pd": 3.33}, "neighbours": {"Sr": "4 Pd at 3.33 Å, 8 Ga (4 at 3.37 and 4 at 3.39 Å) and 4 Pt at 3.38 Å", "Pd": "4 Ga at 2.53 Å, 4 Pd at 3.14 Å and 4 Sr at 3.33 Å", "Pt": "5 Ga (1 at 2.52 and 4 at 2.57 Å) and 4 Sr at 3.38 Å", "Ga1": "4 Pt at 2.57 Å, 4 Ga at 3.14 Å and 4 Sr at 3.37 Å", "Ga2": "1 Pt at 2.52 Å, 4 Pd at 2.53 Å and 4 Sr at 3.39 Å"}, "lowest_mixture_of_other_formulas": [{"formula": "Sr2PdPt3Ga4", "space_group": "P-4m2", "share_of_atoms": 0.5, "formation_energy_eV_per_atom": -0.914, "structure_is_from": "Alexandria"}, {"formula": "SrPd3Ga2", "space_group": "P6/mmm", "share_of_atoms": 0.3, "formation_energy_eV_per_atom": -0.812, "structure_is_from": "OQMD"}, {"formula": "SrPtGa2", "space_group": "Cmcm", "share_of_atoms": 0.2, "formation_energy_eV_per_atom": -0.835, "structure_is_by_analogy": true}], "energy_above_that_mixture_meV_per_atom": -7}, "structure": {"origin_choice": 2, "cell": {"a": 4.446, "c": 10.026}, "sites": [["Sr", "2c", 0.25, 0.25, 0.2473], ["Pd", "2a", 0.75, 0.25, 0], ["Pt", "2c", 0.25, 0.25, 0.6279], ["Ga", "2b", 0.75, 0.25, 0.5], ["Ga", "2c", 0.25, 0.25, 0.8788]], "relaxed_in": "r²SCAN", "before_relaxation": {"source": "a calculated one from the Open Quantum Materials Database", "space_group": "P4/nmm", "origin_choice": 2, "cell": {"a": 4.47, "c": 10.223}, "sites": [["Sr", "2c", 0.25, 0.25, 0.2463], ["Pd", "2a", 0.75, 0.25, 0], ["Pt", "2c", 0.25, 0.25, 0.6292], ["Ga", "2b", 0.75, 0.25, 0.5], ["Ga", "2c", 0.25, 0.25, 0.8781]]}}, "notes_on_the_results": {"notes": ["The relaxed crystal is itself among the listed phases, one from OQMD.", "No lower state came from starting with parallel or opposed spins."]}, "run_times": {"relaxation_and_ground_state": ["The learned potential PET-MAD, first guess at the structure, which DFT may not use (10 atoms): 11 s on 4 vCPUs (AMD EPYC).", "Our DFT code, r²SCAN single point, 9 runs (10 atoms): from 10 s (192 k-points, light settings) to 22 s (192 k-points, spin-polarised, light settings) on 4 vCPUs (AMD EPYC), summing to 2.3 min.", "Our DFT code, r²SCAN single point, 3 runs (20 atoms, spin-polarised, light settings): from 12 s (98 k-points) to 24 s (96 k-points) on 16 vCPUs (AMD EPYC), summing to 51 s.", "Our DFT code, r²SCAN relaxation, 2 runs (10 atoms, 5 steps): 11 s (196 k-points) and 18 s (432 k-points) on 16 vCPUs (AMD EPYC).", "Our DFT code, r²SCAN single point with band energies (10 atoms, 256 k-points, bands at 115 k-points): 11 s on 16 vCPUs (AMD EPYC).", "Our DFT code, r²SCAN single point with density of states (10 atoms, 147 k-points, 1,176-point k-mesh for the density of states): 10 s on 16 vCPUs (AMD EPYC).", "Our DFT code, r²SCAN+SOC single point with density of states (10 atoms, 147 k-points, 1,176-point k-mesh for the density of states): 29 s on 16 vCPUs (AMD EPYC).", "Together these used 44 vCPU-minutes."]}}